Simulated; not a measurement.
{"formula": "HfRh4Zn2Si", "space_group": "P4/mmm", "property": "surface energy and work function", "of": {"face": "(0 0 1)", "termination": "half a plane of ZnSi, with 2 Rh at 1.46 Å beneath it as cut"}, "method": {"name": "r²SCAN on a slab", "program": "dft", "known_error": "In our r²SCAN tests, work functions were 0.2 eV too low on average and up to 0.7 (37 faces of 16 crystals), and five elements' mean surface energies within 21% of measurement; compounds' are untested."}, "notes": ["The surface stress is rough: in our test on one face of a metal, it went from 0.8 to 1.9 N/m with the mesh and the thickness.", "The cut leaves half of one plane on each side, and a face that ends in a whole plane can have very different values.", "The cut breaks 22.9 Rh–Si (2.55 Å), 22.9 Rh–Zn (2.55 Å), 11.4 Rh–Rh (2.91 Å) and 5.7 Hf–Zn (3.19 Å) bonds per nm², besides 11.4 Zn–Si (2.96 Å) contacts, for the two new faces together.", "The slab is bare and stoichiometric. A learned potential (PET-OMat) chose its cut and starting positions, from which r²SCAN relaxed it. A reconstruction may have been missed, and no other thickness was tried.", "The values leave out spin–orbit coupling."], "structure": {"cell": {"a": 4.181, "c": 6.37}, "sites": [["Hf", "1a", 0, 0, 0], ["Rh", "4i", 0, 0.5, 0.2714], ["Zn", "1b", 0, 0, 0.5], ["Zn", "1c", 0.5, 0.5, 0], ["Si", "1d", 0.5, 0.5, 0.5]], "relaxed_in": "r²SCAN", "starting_structure": "a calculated one from the Open Quantum Materials Database", "slab": {"atoms": 32, "thickness_A": 12.7, "surface_cell": {"a": 5.91, "b": 5.91, "gamma": 90.0}}}, "values": {"surface_energy_J_per_m2": 2.07, "work_function_eV": 4.42, "tensile_surface_stress_averaged_over_directions_N_per_m": 1.3, "outer_atoms_move_out_from_slab_middle_A": {"Zn": -0.04, "Si": -0.62}}, "ground_state": {"method": "r²SCAN", "program": "dft", "energy_above_hull_meV_per_atom": 0, "magnetic_order": "none"}, "run_times": {"this_property": ["The learned potential PET-OMat, first guess at the structure, which DFT may not use (8 atoms): 7 s on 4 vCPUs (AMD EPYC).", "The learned potential PET-OMat, screening and relaxations of candidate slabs, 3 runs (at most 112 atoms): from 19 s (1 face) to 2.5 min (13 faces) on 16 vCPUs (AMD EPYC), summing to 3.2 min.", "r²SCAN relaxation in a fixed cell, 3 runs (cell with vacuum): from 29 s (24 atoms, 54 k-points, 5 steps) to 2.4 min (40 atoms, 35 k-points, 5 steps) on 16 vCPUs, summing to 3.8 min.", "r²SCAN single point, 4 runs: from 9 s (16 atoms, 1,100 k-points) to 2.3 min (24 atoms, 117 k-points, cell with vacuum) on 16 vCPUs, summing to 5.2 min.", "r²SCAN single point, 2 runs (8 atoms): 46 s (1,872 k-points) and 85 s (2,100 k-points) on 4 vCPUs (Intel Xeon).", "Together these used 3.4 vCPU-hours.", "These runs were for 3 cuts of its faces together."]}}